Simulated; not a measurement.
{"formula": "SiAs4Se8", "space_group": "F-43m", "property": "point defect", "of": {"defect": "Sn on As's site"}, "method": {"name": "HSE06 supercell at one k-point, with the atoms held where r²SCAN+rVV10 left them after a search in PBEsol, and corrected for its size", "program": "VASP 6.6.1, with our DFT code for the band gap and the permittivities, our DFT code for the step to the valence-band top, and pydefect 0.10.1 for the correction", "known_error": "Twenty donors' levels were 0.13 eV from measured ones on average, but the eight deeper than 0.1 eV were 0.3 off and the worst 1.2. Any check of this hybrid's levels against measurement, here or in the notes, used r²SCAN's step from the supercell's highest filled level to the valence-band top. None was repeated with the hybrid's own step, which is used here. That step is calculated in our DFT code, and is taken to be the same in VASP."}, "notes": ["Charges from +1 to −1 were calculated, in a supercell of 52 atoms whose images lie 10.9 Å apart. There, at one mean-value k-point, away from Γ, VASP relaxed nine defect structures with PBEsol, and then, with r²SCAN+rVV10, the best at each charge that the defect held. A relaxation stops, often at its first step in the second functional, once it is predicted to gain under 4 meV more in the first or 8 meV in the second, and that gain is counted. One that runs out of steps may have up to 50 meV left. The size correction (after Kumagai and Oba) uses a static permittivity of 28.", "Only the nearest neighbours are listed, so longer bonds may be left out."], "caution": "Some of these results are doubtful; see the notes after them.", "structure": {"cell": {"a": 10.911}, "sites": [["Si", "4a", 0, 0, 0], ["As", "16e", 0.3853, 0.3853, 0.3853], ["Se", "16e", 0.1207, 0.1207, 0.1207], ["Se", "16e", 0.6193, 0.6193, 0.6193]], "relaxed_in": "r²SCAN+rVV10", "starting_structure": "a calculated one from the Open Quantum Materials Database"}, "values": {"host_band_gap_eV": 1.03, "stable_charges": [1, 0, -1], "transition_levels": [{"charges": "+1/0", "above_valence_band_eV": 0.59, "below_conduction_band_eV": 0.44}, {"charges": "0/-1", "above_valence_band_eV": 0.72, "below_conduction_band_eV": 0.31}]}, "ground_state": {"method": "r²SCAN+rVV10", "program": "our DFT code", "energy_above_hull_meV_per_atom": 49, "magnetic_order": "none"}, "notes_on_the_results": {"notes": ["VASP then ran HSE06 on three of the defect's structures and on the perfect cell, with the atoms held. Those are the states that were stable in r²SCAN or might become so, and the hybrid hasn't tested any other charge. The valence-band top is the perfect cell's highest level, moved by HSE06's own step from its k-point to the true top, and the gap of 1.0 eV is HSE06's by our DFT code. The step from the perfect cell's highest filled level to the valence-band top is 0.39 eV, by two HSE06 runs in our DFT code on r²SCAN+rVV10's structures: the perfect supercell at its one k-point, and the crystal's own cell on a k-mesh. Having only one k-point shifts that level, usually downwards through the exact exchange, and counting the step from it cancels that error.", "As the Fermi level rises through the gap, the defect's charge goes from +1 to 0, then −1. (+1/0) lies 0.59 eV above the valence-band top and 0.44 eV below the conduction-band bottom. (0/−1) lies 0.72 eV above the valence-band top and 0.31 eV below the conduction-band bottom.", "Counting from the valence-band top, the study from r²SCAN+rVV10's energies, in the same gap, has (+1/0) at 0.57 eV; (0/−1) at 0.71 eV.", "At a charge of −1, it has 6 Se at 2.84 to 2.94 Å, where As had 6 Se at 2.56 to 2.89 Å, and lies 0.3 Å off the site. At a charge of 0, with one unpaired electron and 30% of the atoms' spin on one Sn, it has 6 Se at 2.75 to 2.89 Å, where As had 6 Se at 2.56 to 2.89 Å. At a charge of +1, it has 6 Se at 2.69 to 2.83 Å, where As had 6 Se at 2.56 to 2.89 Å.", "The charge 0 is stable by only 0.07 eV, which is within this method's error, so it may not be stable at all.", "The remaining notes are on the crystal's structure and ground state.", "At its size, the gap in r²SCAN+rVV10 is typically 20 to 40% too narrow, by our tests, and can be under half the real one."]}, "run_times": {"this_property": ["Our DFT code, r²SCAN single point, 2 runs (13 atoms): 17 s (5×5×5 k-mesh) and 18 s (3×3×3 k-mesh) on 4 vCPUs (Intel Xeon Platinum 8259CL).", "Our DFT code, r²SCAN single point with band energies, 2 runs (13 atoms, 4×4×4 k-mesh): 17 s (bands at 21 k-points) and 30 s (bands at 34 k-points) on 4 vCPUs.", "Our DFT code, HSE06 single point (13 atoms, 4×4×4 k-mesh): 64 s on 16 vCPUs (AMD EPYC).", "Our DFT code, r²SCAN single point with band energies (13 atoms, 4×4×4 k-mesh, bands at 4 k-points): 14 s on 4 vCPUs (AMD EPYC).", "Our DFT code, r²SCAN DFPT Γ-point phonons, permittivity and Born charges with their ground state (13 atoms, 4×4×4 k-mesh, 6×6×6 k-mesh for the density and further k-points of its own for the field's response): 80 s on 16 vCPUs (AMD EPYC).", "pydefect, finite-size charge corrections, 10 runs: 2 to 3 s each on 4 vCPUs (AMD EPYC), summing to 22 s.", "Our DFT code, HSE06 single point of the perfect supercell for the step to the valence-band top (52 atoms, 1 k-point): 60 s on 16 vCPUs (Intel Xeon).", "Our DFT code, HSE06 single point with band edges for the step to the valence-band top (13 atoms, 80 k-points): 2.1 min on 16 vCPUs (Intel Xeon).", "Its runs, timed or not, include those on the perfect crystal, and the semilocal search for the defect's structures."]}}